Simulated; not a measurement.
{"formula": "BaSe3", "space_group": "P-42_1m", "property": "lattice thermal conductivity", "of": {"temperature_K": 300}, "method": {"name": "the phonons' Boltzmann equation with three-phonon, four-phonon and isotope scattering, and wave-like tunnelling between branches, on forces from r²SCAN+rVV10", "program": "The DFT code, phono3py 4.13 and FourPhonon 1.3, with our own scripts for the force constants", "known_error": "In our test of r²SCAN near 300 K on 44 crystals that are bonded in three dimensions, it lay typically 13% above single crystals' measured values and 50% above polycrystals', and one in ten was off by a factor of 2."}, "notes": ["The conductivity is a mean over directions, for the perfect lattice as it is at 0 K, whether or not that survives to this temperature.", "The force constants were fitted to the forces in 140 randomly displaced supercells, with Born charges found by perturbation theory with r²SCAN.", "The strongest bonds set the cubic forces' share, which says little of a loosely held atom.", "The carriers' medians are weighted by the heat that each mode carries, and that of the free path needn't be the product of the other two. These medians follow whichever modes still carry the heat, so more scattering can raise them.", "Branches are counted from the lowest at each wavevector.", "The phonons' mesh has 1,377 wavevectors, and a listed mode's share of the heat is that of all its equivalent wavevectors together. The modes nearest Γ also stand for the longer waves that the mesh misses, so their shares, and those of the lowest frequencies, depend on the mesh.", "Tunnelling between branches is in the conductivity, and is left out of the shares of the heat and of the medians.", "The grains' walls are taken to scatter every phonon. The values by axis within one grain have the bulk crystal's tunnelling.", "An element's sites are numbered in the order in which the structure lists them.", "Wavevectors q are in the reciprocal axes of the conventional cell.", "The remaining notes are on the crystal's structure and ground state.", "The gap in r²SCAN+rVV10 is typically 20 to 30% too narrow, by our tests."], "caution": "The crystal's structure or ground state is in some doubt; see the notes after the results.", "structure": {"cell": {"a": 7.297, "c": 4.233}, "sites": [["Ba", "2a", 0, 0, 0], ["Se", "2c", 0, 0.5, 0.1713], ["Se", "4e", 0.1917, 0.6917, 0.4848]], "relaxed_in": "r²SCAN+rVV10", "starting_structure": "a measured one from the Crystallography Open Database"}, "values": {"conductivity_W_per_m_K": 1.3, "conductivity_by_axis_W_per_m_K": {"a": 1.4, "b": 1.4, "c": 1.3}, "isotopically_pure_conductivity_W_per_m_K": 1.3, "conductivity_in_100_nm_grains_W_per_m_K": 1.0, "conductivity_by_axis_within_one_100_nm_grain_W_per_m_K": {"a": 1.0, "b": 1.0, "c": 0.97}, "frequency_below_which_heat_is_carried_in_100_nm_grains_cm-1": {"50%": 43, "90%": 87}, "percent_of_heat_by_the_lowest_three_branches_in_100_nm_grains": 69, "lattice_thermal_diffusivity_mm2_per_s": 0.93, "isochoric_heat_capacity_MJ_per_m3_K": 1.42, "heat_carriers": {"median_free_path_nm": 15, "median_speed_km_per_s": 1.8, "median_lifetime_ps": 7.3, "percent_of_heat_capacity_that_carries_half_the_heat": 1.1}, "frequency_below_which_heat_is_carried_cm-1": {"50%": 37, "90%": 84}, "percent_of_heat_by_frequency_cm-1": {"0 to 20": 25, "20 to 30": 14, "30 to 40": 16, "40 to 50": 15, "50 to 60": 10, "60 to 70": 4, "70 to 80": 4, "80 to 90": 6, "90 to 100": 3, "over 100": 3}, "percent_of_heat_by_branch": {"1": 25, "2": 20, "3": 31, "4": 4, "5": 2, "6": 1, "7 to 24": 17}, "modes_that_carry_the_most_heat": [{"branch": 3, "at": "q = (1/9, 0, 0)", "equivalent_wavevectors": 4, "frequency_cm-1": 17, "speed_km_per_s": 3.2, "lifetime_ps": 74, "percent_of_heat": 6.4}, {"branch": 1, "at": "q = (1/9, 0, 1/17)", "equivalent_wavevectors": 8, "frequency_cm-1": 13, "speed_km_per_s": 1.8, "lifetime_ps": 94, "percent_of_heat": 4.2}, {"branch": 3, "at": "q = (0, 0, 1/17)", "equivalent_wavevectors": 2, "frequency_cm-1": 15, "speed_km_per_s": 3.2, "lifetime_ps": 93, "percent_of_heat": 3.6}, {"branch": 3, "at": "q = (1/9, 0, 1/17)", "equivalent_wavevectors": 8, "frequency_cm-1": 24, "speed_km_per_s": 3.4, "lifetime_ps": 14, "percent_of_heat": 2.1}, {"branch": 3, "at": "q = (1/9, 1/9, 0)", "equivalent_wavevectors": 4, "frequency_cm-1": 28, "speed_km_per_s": 3.7, "lifetime_ps": 21, "percent_of_heat": 2.0}, {"branch": 2, "at": "q = (1/9, 0, 0)", "equivalent_wavevectors": 4, "frequency_cm-1": 13, "speed_km_per_s": 2.5, "lifetime_ps": 35, "percent_of_heat": 1.8}, {"branch": 3, "at": "q = (2/9, 1/9, 1/17)", "equivalent_wavevectors": 16, "frequency_cm-1": 43, "speed_km_per_s": 3.2, "lifetime_ps": 8.3, "percent_of_heat": 1.8}, {"branch": 1, "at": "q = (1/9, 0, 0)", "equivalent_wavevectors": 4, "frequency_cm-1": 11, "speed_km_per_s": 2.2, "lifetime_ps": 42, "percent_of_heat": 1.6}], "heat_capacity_weighted_anharmonic_linewidth_percent_of_frequency": 2.8, "cubic_forces_at_classical_thermal_displacements_percent_of_harmonic": 22, "four_phonon_percent_of_heat_carrying_phonons_scattering": 7, "tunnelling_percent_of_conductivity": 7}, "measured": ["Measured: thermal conductivity 1.07 W/(m K) (polycrystal, 295 K, total thermal conductivity of a semiconductor)."], "ground_state": {"method": "r²SCAN+rVV10", "program": "dft", "energy_above_hull_meV_per_atom": 0, "magnetic_order": "none"}, "notes_on_the_results": {"notes": ["The conductivity would be 7% higher without four-phonon scattering, and 1% lower in the relaxation-time approximation.", "Our own correction for the longest sound waves, which phono3py's mesh samples poorly, gives 11% of the conductivity.", "Tunnelling isn't calculated again for the mean values without four-phonon scattering, with one isotope of each element and in grains, but is held at 0.09 W/(m K).", "By the fitted force constants, the lowest optical mode at Γ is 63 cm⁻¹, moving the atoms mostly along c, with 100% of its kinetic energy on Se (55% on Se2 and 45% on Se1); and the lowest mode of the waves that double the cell, at M, is 33 cm⁻¹, moving the atoms mostly perpendicular to c, with 73% of its kinetic energy on Ba and 27% on Se (27% on Se2). Under 40 cm⁻¹ the fit can be off by tens of cm⁻¹, and can hide a weak instability.", "A separate calculation of its harmonic spectrum, by frozen waves, found no imaginary mode at its own wavevectors.", "The remaining notes are on the crystal's structure and ground state.", "Learned potentials relaxed some other structures of this formula and put them higher, and DFT didn't calculate them, so one may still be lower."]}, "run_times": {"this_property": ["Drawing of randomly displaced supercells: 1 s on 4 vCPUs (AMD EPYC).", "r²SCAN+rVV10 single point, 126 runs: from 7 s (24 atoms, 12 k-points) to 24 s (40 atoms, 12 k-points) on 16 vCPUs (AMD EPYC), summing to 27 min.", "r²SCAN+rVV10 single point, 18 runs (24 atoms): from 17 s (2×2×2 k-mesh) to 22 s (8 k-points) on 4 vCPUs (AMD EPYC), summing to 5.9 min.", "r²SCAN DFPT permittivity and Born charges with their ground state (8 atoms, 90 k-points, further k-points of its own for the field's response): 27 s on 16 vCPUs (AMD EPYC).", "phono3py and FourPhonon, phonon Boltzmann transport with three-phonon scattering and randomly sampled four-phonon processes, after a fit of force constants to given forces (8 atoms, 1,377 three-phonon q-points): 3.8 min on 16 vCPUs (AMD EPYC).", "Together these used 8.7 vCPU-hours."]}}